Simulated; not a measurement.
{"fragment": "HCOOH", "formula": "CH2O2", "covered_by": "Cl*, 8 in the cell, or 7.2 a nm²", "face": "Mo(321)", "about": "Part of a network of reactions for the thermal atomic layer deposition of Mo on itself. The slab was cut from the crystal at rev-vdW-DF2's lattice (a = 3.149 Å), and is 8.2 Å thick, with its lowest 45% of atoms held. It has narrow (110) terraces, between close-packed steps. In rev-vdW-DF2's tests of this slab with Cl, CO and an adatom, a finer k-mesh than the energies' moved an energy of adsorption by up to 0.02 eV (0.9%), a wider cell (where the site was the same) by 0.010 eV (0.5%), and more held layers by 0.007 eV (0.4%), where the percentages are of those energies' mean size.", "method": "Plane-wave PAW DFT in our DFT code. rev-vdW-DF2 made the structures and vibrations, from starts that learned potentials proposed, and r²SCAN+rVV10, optB88-vdW and RPBE are single points on those structures. optB88-vdW is close kin to rev-vdW-DF2, so their agreement shows little. RPBE has no dispersion, so it binds large fragments too weakly, to the slab and to each other. A star marks what is adsorbed. Energies are electronic, with no zero-point energy unless they say so. PET-MAD ran with D3 dispersion. The slab is Mo66, with its lowest 30 atoms held, in a cell of 1.11 nm² by 25 Å, with a dipole correction. Its k-mesh is 2×2 shifted for structures and 3×3 for energies, which are extrapolated from a Gaussian smearing of 0.2 eV. Each energy had a search for lower electronic states. rev-vdW-DF2's also tested for a magnet, and the other methods have spin only where it found one. In a bond or a structure the slab's atoms are marked (s) and the layer's (l), and z is from the slab's highest atom under the layer alone. Atoms count as bonded within 1.22 times the sum of their covalent radii plus 0.1 Å, and hollows of different stacking aren't told apart. Wavenumbers are with the slab held still, so by the reduced mass the stretch of a bond to one of its atoms is too low, by up to about half where that atom is much the lighter. The layer is held still too, so the stretch of a heavy atom's bond to one of its light atoms can be several times too low. The layer's copies are spectators, and whatever the equation names is added to them. Every structure has that same count, which stay whole on the slab but are arranged anew, and its energy is taken against the layer alone, as its own search arranged it, which needn't be the lowest way. What is added can squeeze the spectators into the rest of a small cell, which can cost more than on a wide face at this coverage. Only a metal atom that is added, bare or in a complex, may bond to spectators, and not if one of its ligands is their like. Any other bond to one counts as another species, and so as another step. Whether such a layer would form, or last at a process's temperature, isn't tested here.", "the_layer_alone_in_rev-vdW-DF2": {"copies_by_their_bonds": {"Cl to 2 Mo": 5, "Cl to 3 Mo": 3}}, "known_errors": ["Against 9 binding energies of H, O and small molecules on Ru, Rh and Ir, derived from measurements, the mean absolute error was 0.33 eV (29% of the mean size) in rev-vdW-DF2, 0.49 (43%) in r²SCAN+rVV10, 0.33 (29%) in optB88-vdW and 0.29 (25%) in RPBE. In rev-vdW-DF2, all of them were too strong. RPBE's error is mostly that of NH₃ and two alkanes, which it binds too weakly or not at all. In rev-vdW-DF2, 7 differences between them of over 0.2 eV (0.61 on average) were 25% off, and 100% had the right sign. So rev-vdW-DF2 missed our pass mark (0.2 eV and 25%, with differences under 50% off and 85% right in sign). Trends between faces are barely tested. No measured case had a halogen, a precursor or a large ligand, or was on Mo or a compound.", "That check is of clean faces. Among spectators only two values were checked, water's binding among O on Ru and CO's barrier to burning among O on Rh (with 0.44 of a layer, against the measured 0.5), and the mean absolute error was 0.18 eV (20% of the mean size) in rev-vdW-DF2, 0.33 (37%) in r²SCAN+rVV10, 0.18 (21%) in optB88-vdW and 0.27 (30%) in RPBE. These are too few for a pass.", "A lower arrangement may exist. A fragment that is no step's reactant has seldom had such a start.", "Of 161 random states and tops on covered faces, a search twice as long from another seed found one lower by over 0.1 eV for 29 (18%), by 1.12 eV at most, and only a higher one for 25. It found one for 1 of the 2 that had none.", "In 14 random cases with no spin in the narrower cells, VASP's r²SCAN+rVV10 gave the saddles' heights over their two ends within 0.008 eV of this program's on average (1.0% of their mean size), and 0.04 eV at worst."], "search": "The learned potential PET-MAD relaxed 68 starts, and then 32 changes to the lowest. Some were set aside, as it broke up (1 start). Another learned potential relaxed the lowest again. DFT relaxed 5 of the proposed structures.", "reaction": "HCOOH(g) → HCOOH*", "its_energy_eV": {"covered": {"rev-vdW-DF2": -1.04, "r²SCAN+rVV10": -1.39, "optB88-vdW": -1.01, "RPBE": 0.34, "range": "1.73 eV, 183% of their mean size (0.38 eV without RPBE)", "signs": "differ, but only by RPBE's"}, "clean": {"rev-vdW-DF2": -1.76, "r²SCAN+rVV10": -2.05, "optB88-vdW": -1.76, "RPBE": -1.07}}, "rise_from_the_clean_face_eV": {"rev-vdW-DF2": 0.72, "r²SCAN+rVV10": 0.66, "optB88-vdW": 0.75, "RPBE": 1.41, "range": "0.75 eV, 85% of their mean size (0.09 eV without RPBE)", "signs": "agree"}, "in_rev-vdW-DF2": {"bonded": "O to 3 Mo; C to 3 Mo; O to 1 Mo", "bonded_on_the_clean_face": "O to 1 Mo (×2); C to 2 Mo", "bonds_to_the_slab_Å": {"O1–Mo(s)": [2.15, 2.16, 2.25], "C2–Mo(s)": [2.39, 2.5, 2.65], "O4–Mo(s)": [2.23]}, "own_bonds_Å": {"O1–C2": 1.42, "C2–H3": 1.11, "C2–O4": 1.44, "O4–H5": 1.0}, "bader_charge_e": -0.95, "bader_charges_e": {"O1": -1.11, "C2": 0.57, "H3": 0.09, "O4": -1.09, "H5": 0.59}, "work_function_eV": {"the_layer_alone": 5.08, "with_it": 5.01}, "wavenumbers_cm-1": "151 247 291 316 339 350 600 618 789 913 1095 1205 1227 2847 3232", "to_the_nearest_spectators_Å": ["H5–Cl(l) 2.21", "O1–Cl(l) 3.02", "O1–Cl(l) 3.08"], "structure_Å": "O1 0.00 0.00 0.47; C2 0.84 1.12 0.65; H3 0.38 1.80 1.40; O4 2.11 0.67 1.12; H5 2.04 -0.27 1.46; Mo(s) 0.01 0.50 -1.63; Mo(s) -2.06 -0.21 -0.09; Mo(s) 0.19 -2.16 -0.14; Mo(s) 1.00 2.92 -0.93; Mo(s) 3.00 1.02 -0.89; Cl(l) 1.62 -2.39 1.90; Cl(l) -2.38 1.23 1.87; Cl(l) -1.89 -2.20 1.50"}, "run_times": ["a search for a fragment's layers with the learned potential PET-MAD (84 atoms): 1,745 s on 16 vCPUs (AMD EPYC).", "anneals by molecular dynamics, and relaxations with a learned potential, and not DFT (74 atoms): 164 s on one shared H100.", "relaxations with a learned potential, and not DFT, 2 runs (74 to 79 atoms): 1 s each on one shared H100.", "rev-vdW-DF2 relaxation of a slab in our DFT code, 10 runs (74 to 79 atoms): 88 to 249 s each on 16 vCPUs (AMD EPYC, Intel Xeon).", "rev-vdW-DF2 single point on a slab in our DFT code, with a search for lower electronic states, 3 runs (74 to 79 atoms): 23 to 435 s each on 16 vCPUs (AMD EPYC).", "a search for a fragment's poses with the learned potential PET-MAD (71 atoms): 361 s on 16 vCPUs (Intel Xeon).", "a search for a fragment's poses among spectators with the learned potential PET-MAD (79 atoms): 472 s on 16 vCPUs (AMD EPYC).", "r²SCAN+rVV10 single point on a slab in our DFT code, with a search for lower electronic states, 2 runs (74 to 79 atoms): 201 to 333 s each on 16 vCPUs (AMD EPYC, Intel Xeon).", "optB88-vdW single point on a slab in our DFT code, with a search for lower electronic states, 2 runs (74 to 79 atoms): 78 to 165 s each on 16 vCPUs (AMD EPYC, Intel Xeon).", "RPBE single point on a slab in our DFT code, with a search for lower electronic states, 2 runs (74 to 79 atoms): 42 to 65 s each on 16 vCPUs (AMD EPYC).", "rev-vdW-DF2 force constants of an adsorbate by finite differences in our DFT code (79 atoms): 996 s on 16 vCPUs (Intel Xeon)."]}